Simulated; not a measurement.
{"formula": "Rb2AgRhBr6", "space_group": "P-3m1", "property": "relaxed structure and formation energy", "method": {"name": "r²SCAN+rVV10", "program": "dft"}, "notes": ["The hull is built from a list of measured and predicted phases of these elements, in the same method. Most of those were relaxed by a learned potential and then loosely by DFT, which in a few left the potential's cell as it was.", "In our tests the cohesive energies of 22 transition metals missed by 0.4 eV per atom on average, and a compound carries its elements' errors in proportion.", "The formation energy is relative to bcc Rb, fcc Ag, fcc Rh and solid Br₂.", "Our list of phases has no other structure of this formula, so none was compared.", "r²SCAN+rVV10 puts Cu's and Ag's filled d levels too high, so such a compound's gap is typically 1 to 2 eV too narrow, and can close."], "values": {"formation_energy_eV_per_atom": -1.111, "energy_above_hull_meV_per_atom": 19, "cohesive_energy_eV_per_atom": 3.07, "band_gap_eV": 1.2, "gap_is_direct": false, "least_direct_gap_eV": 1.28, "density_g_per_cm3": 4.67, "volume_Å3_per_atom": 30.59, "magnetic_order": "none", "dimensions_of_bonding": 3, "is_polar": false, "nearest_neighbours_Å": {"Rh–Br": 2.52, "Ag–Br": 2.81, "Rb–Br": 3.59}, "neighbours": {"Rb": "9 Br (3 at 3.59 and 6 at 3.64 Å) [3 more Br at 4.33 Å]", "Ag": "6 Br at 2.81 Å [AgBr₆ octahedron, angles 79 to 101°]", "Rh": "6 Br at 2.52 Å [RhBr₆ octahedron]", "Br": "1 Rh at 2.52 Å, 1 Ag at 2.81 Å (Rh–Br–Ag 77°) and 3 Rb (1 at 3.59 and 2 at 3.64 Å)"}, "shortest_distances_of_other_pairs_Å": {"Ag–Rh": 3.33}, "lowest_mixture_of_other_formulas": [{"formula": "Rb3Rh2Br9", "space_group": "P6_3/mmc", "share_of_atoms": 0.7, "formation_energy_eV_per_atom": -1.204, "structure_is_by_analogy": true}, {"formula": "AgBr", "space_group": "Fm-3m", "share_of_atoms": 0.15, "formation_energy_eV_per_atom": -0.436, "structure_is_from": "the Materials Project"}, {"formula": "Rb2AgBr3", "space_group": "Pnma", "share_of_atoms": 0.15, "formation_energy_eV_per_atom": -1.481, "structure_is_from": "the Materials Project"}], "energy_above_that_mixture_meV_per_atom": 19}, "structure": {"cell": {"a": 7.283, "c": 6.659}, "sites": [["Rb", "2d", "1/3", "2/3", 0.28], ["Ag", "1a", 0, 0, 0], ["Rh", "1b", 0, 0, 0.5], ["Br", "6i", 0.1643, 0.8357, 0.714]], "relaxed_in": "r²SCAN+rVV10", "before_relaxation": {"source": "a calculated one, made by putting other elements into a structure from the Materials Project or the Crystallography Open Database and relaxing it with the learned potential PET-OMat", "space_group": "P-3m1", "cell": {"a": 7.604, "c": 7.082}, "sites": [["Rb", "2d", "1/3", "2/3", 0.3262], ["Ag", "1a", 0, 0, 0], ["Rh", "1b", 0, 0, 0.5], ["Br", "6i", 0.155, 0.845, 0.7091]]}}, "notes_on_the_results": {"notes": ["DFT reaches this structure both by itself and after a learned potential has taken the relaxation's first steps. No distortion of lower symmetry was looked for, except any that an order of spins or orbitals brings, so the crystal may be unstable against one.", "Through its 6 Br, Ag shares faces with 2 Rh. Through its 6 Br, Rh shares faces with 2 Ag. That count leaves out Rb.", "No moments survive from a start with parallel spins.", "The band gap is indirect, from M to L. The least direct gap lies at M."], "on_the_method": {"known_error": "On compounds with a large volume per atom in our tests, it missed measured formation enthalpies by 0.06 eV per atom and volumes by 1.7% on average. Its competing phases and elements may have used any of our builds. Put on one zero, their energies agreed within 0.13 meV per atom in nine of ten, but about one magnetic run in fifty ended in another state."}}, "run_times": {"relaxation_and_ground_state": ["r²SCAN+rVV10 single point, 3 runs (10 atoms): from 8 s (36 k-points, spin-polarised) to 15 s (150 k-points) on 4 vCPUs, summing to 32 s.", "r²SCAN+rVV10 relaxation, 3 runs (10 atoms): from 9 s (36 k-points, 6 steps) to 9 s (3×3×3 k-mesh, 2 steps) on 4 vCPUs (Intel Xeon), summing to 27 s.", "r²SCAN+rVV10 single point with band energies (10 atoms, 48 k-points, bands at 41 k-points): 5 s on 16 vCPUs (Intel Xeon).", "r²SCAN+rVV10 single point with band energies (10 atoms, 48 k-points, bands at 21 k-points): 10 s on 4 vCPUs (Intel Xeon Platinum 8488C).", "Together these used 5.9 vCPU-minutes."]}}